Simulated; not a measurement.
{"material": "amorphous Sb₃₃S₃₆Te₃₁", "nominal_atomic_percent": {"S": 36.0, "Sb": 33.0, "Te": 31.0}, "how_its_cells_were_made": "A learned potential (a NEP) cooled 6 melts of about 100 atoms (starting temperature 1200 K) at 0.7 K/ps, under 0.3 GPa, and another, PET-MAD, annealed them. VASP, in r²SCAN+rVV10 without spin, then relaxed each glass's atoms and volume at 0 K. The melts were cooled under a load, which was chosen to bring six trial glasses near their measured densities. So fast a quench leaves more disorder than a real glass has, and the composition may really crystallise or unmix.", "cell": "Number 1 of 6. One cell's values scatter about the glass's.", "atoms_in_the_cell": {"S": 35, "Sb": 32, "Te": 30}, "structure": {"method": "A learned potential's quench, last relaxed in r²SCAN+rVV10 by our DFT code.", "cubic_cell_side_angstrom": 14.357, "positions_angstrom": {"S": [[10.96, 4.42, 9.88], [12.53, 5.39, 4.8], [7.76, 0.2, 11.98], [13.75, 6.14, 8.58], [7.07, 9.45, 12.21], [10.83, 1.98, 13.94], [3.98, 0.19, 5.78], [12.31, 5.12, 1.28], [2.47, 5.33, 7.1], [10.78, 11.31, 11.65], [7.76, 11.63, 8.71], [2.13, 10.86, 1.62], [11.9, 12.44, 0.72], [8.46, 13.94, 1.19], [1.73, 0.65, 2.73], [9.36, 12.81, 5.5], [13.19, 13.93, 12.48], [5.16, 8.8, 0.74], [10.54, 0.72, 10.5], [1.55, 6.59, 0.36], [2.0, 10.31, 5.22], [6.6, 8.12, 8.67], [9.58, 9.37, 6.86], [4.57, 11.91, 8.0], [0.58, 8.14, 11.6], [5.95, 0.89, 8.77], [7.56, 2.88, 14.31], [12.53, 9.79, 8.99], [4.04, 7.02, 12.2], [11.52, 7.6, 11.54], [8.08, 6.26, 11.03], [10.09, 10.27, 2.88], [13.12, 13.01, 9.1], [9.34, 4.75, 3.27], [9.51, 5.46, 6.77]], "Sb": [[10.68, 10.15, 0.41], [9.04, 2.31, 12.18], [1.17, 8.13, 6.13], [13.15, 11.32, 10.93], [8.81, 4.07, 8.67], [3.67, 12.76, 1.5], [10.92, 6.56, 2.78], [12.97, 0.82, 10.35], [10.1, 11.68, 7.59], [6.01, 13.55, 6.76], [7.17, 9.86, 7.05], [13.68, 6.84, 13.53], [13.86, 4.21, 3.01], [11.71, 7.47, 9.02], [6.49, 0.28, 14.14], [4.01, 2.12, 7.55], [1.57, 6.64, 9.57], [10.78, 13.41, 13.0], [9.26, 1.92, 1.5], [6.5, 7.42, 13.5], [3.33, 9.49, 3.31], [7.05, 9.85, 2.06], [2.57, 8.9, 12.95], [3.61, 5.35, 4.0], [3.21, 5.07, 13.61], [4.72, 13.76, 10.48], [10.55, 3.81, 5.24], [0.22, 0.2, 0.78], [8.38, 8.64, 10.27], [10.59, 12.66, 3.25], [2.29, 12.59, 7.42], [10.22, 5.56, 12.05]], "Te": [[5.12, 5.19, 1.59], [2.17, 0.15, 9.56], [13.4, 0.68, 5.61], [5.04, 7.4, 5.42], [12.74, 8.54, 5.56], [9.29, 7.31, 0.43], [3.82, 10.18, 10.67], [13.04, 11.16, 6.26], [13.42, 3.59, 12.13], [9.51, 1.38, 7.81], [1.77, 4.04, 10.73], [6.14, 3.65, 6.14], [1.35, 3.43, 6.07], [12.33, 1.71, 3.24], [5.77, 3.7, 11.85], [4.48, 4.49, 9.51], [13.37, 12.15, 3.71], [5.69, 0.98, 2.54], [5.67, 11.94, 13.95], [4.05, 1.46, 12.57], [5.43, 11.47, 3.8], [3.41, 2.38, 2.06], [1.55, 10.36, 9.12], [13.32, 9.18, 0.73], [0.5, 2.97, 0.04], [7.32, 7.69, 3.97], [1.28, 7.01, 3.51], [13.23, 2.85, 7.34], [7.93, 1.69, 5.41], [2.17, 13.4, 13.42]]}}, "density": {"method": "The volume that VASP's r²SCAN+rVV10 gave after the learned potential's quench.", "known_error": "It was about 4% under the measured density in 32 chalcogenide glasses and films.", "g_per_cm3": 4.96}, "thermal_conductivity": {"method": "Calculated by the harmonic theory of Allen and Feldman, in r²SCAN+rVV10 without spin, by our plane-wave PAW DFT code. That relaxed the cell's atoms again at its volume, to 0.003 eV/Å, and found its force constants by perturbation theory, at 300 eV and Γ. They were interpolated to 4×4×4 wavevectors. The long-ranged forces of the Born charges are left out in this cell, where the filled and empty levels at that k-point, which may be a defect's, lie within 0.5 eV, and the levels there are smeared by 0.05 eV. A mode's diffusivity sums its couplings to the others by the heat flux, and we gave that sum's delta function a Gaussian's standard deviation of 0.38 meV, which is four spacings of the lower half of the modes. The modes have Bose–Einstein statistics, and the structure is frozen at every temperature. Anharmonicity, the long free paths of sound waves, any electrons' heat and a film's interfaces are left out.", "known_error": "It usually reads low, and it failed its check on changes. For about 35 chalcogenide glasses and films at room temperature, it gave a median of about 0.75 of the measured value, and 0.6 to 1.15 for eight in ten. Most bulk selenides read about 0.7, as did Ge₂Sb₂Te₅, the best-measured film, while one laboratory's films and two Te-rich glasses mostly read high. It followed the changes among bulk Ge–Ga–Se glasses, but among like tellurides it did worse than assuming none. Other temperatures are unchecked, and many such glasses soften or crystallise below 600 K.", "at_300_k_w_per_m_k": 0.156, "along_x_y_and_z_at_300_k_w_per_m_k": [0.153, 0.154, 0.161], "by_temperature_w_per_m_k": {"100 K": 0.141, "150 K": 0.149, "200 K": 0.153, "250 K": 0.155, "300 K": 0.156, "400 K": 0.157, "500 K": 0.158, "600 K": 0.158}}, "run_times": ["r²SCAN+rVV10 relaxation, perturbation theory and Allen–Feldman sums in our DFT code (97 atoms): 779 s on 16 vCPUs (AMD EPYC)."]}